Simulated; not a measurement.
{"formula": "FeBrCl2", "space_group": "Imma", "property": "electric field gradients and quadrupole couplings", "method": {"name": "r²SCAN+U+rVV10 (U = 2.5 eV on Fe)", "program": "dft", "known_error": "In our tests on 74 crystals, none a known magnet or with a U, 83 quadrupole couplings lay typically 10% from the measured ones, but small ones can be far off, and in four salts with nearly degenerate d orbitals Fe's Mössbauer splittings were mostly 1.6 to 3 times too large."}, "notes": ["The gradients are for atoms at rest. Vzz is the tensor's principal value of largest size. A coupling is the size of eQVzz/h, for the isotope's tabulated quadrupole moment Q (Stone, IAEA, INDC(NDS)-0833, 2021).", "The gradients are those of the magnetic state, whose order, uneven filling of the orbitals or slight distortion can give a site a gradient or an asymmetry that the structure's symmetry forbids. Where it makes a site's atoms differ, the largest is given. An NQR line leaves out the hyperfine field of that order, which would split it.", "The remaining notes are on the crystal's structure and ground state.", "In our tests on five chlorides and bromides, the gap in r²SCAN with a U was up to 1.5 eV too narrow.", "r²SCAN+U+rVV10 can choose the wrong magnetic order, or give one to a crystal that really has none."], "caution": "The crystal's structure or ground state is in some doubt; see the notes after the results.", "structure": {"cell": {"a": 6.686, "b": 10.129, "c": 6.138}, "sites": [["Fe", "4e", 0, 0.25, 0.1548], ["Br", "4e", 0, 0.25, 0.7804], ["Cl", "8g", 0.25, 0.0935, 0.25]], "relaxed_in": "r²SCAN+U+rVV10 (U = 2.5 eV on Fe)", "starting_structure": "a calculated one from the Alexandria database"}, "values": {"sites": {"Fe": {"Vzz_1e21_V_per_m2": 2.71, "asymmetry": 0.11}, "Br": {"Vzz_1e21_V_per_m2": 19.2, "asymmetry": 0.52, "isotope": "79Br", "quadrupole_coupling_size_MHz": 144, "highest_NQR_line_MHz": 74.9}, "Cl": {"Vzz_1e21_V_per_m2": -9.58, "asymmetry": 0.63, "isotope": "35Cl", "quadrupole_coupling_size_MHz": 18.9, "highest_NQR_line_MHz": 10.1}}}, "ground_state": {"method": "r²SCAN+U+rVV10", "program": "dft", "energy_above_hull_meV_per_atom": 67, "magnetic_order": "antiferromagnetic"}, "notes_on_the_results": {"notes": ["By Löwdin's projections, Cl's p orbital along the axis of Vzz holds 1.93 electrons, and the two across it 1.79 each on average. These counts move charge from anions to cations, so they compare only between sites with like neighbours, and to about 0.03 electron. In our tests an imbalance of under 0.2 electron followed the gradient poorly.", "The remaining notes are on the crystal's structure and ground state.", "The crystal's relaxation moved far from the starting structure.", "The crystal's relaxation began in space group C2/c with 8 atoms in the primitive cell, and ended within 0.03 Å of the higher symmetry of space group Imma.", "In its magnetic order, a distortion strains the crystal by up to 0.3%, which is averaged out in the structure that is given."]}, "run_times": {"this_property": ["r²SCAN+U+rVV10 single point with electric field gradients (16 atoms, 108 k-points, spin-polarised): 96 s on 16 vCPUs (Intel Xeon).", "r²SCAN+U+rVV10 single point (16 atoms, 108 k-points, spin-polarised): 2.7 min on 16 vCPUs (Intel Xeon).", "Together these used 68 vCPU-minutes."]}}